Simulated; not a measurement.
{"formula": "BaZrZnAs3", "space_group": "P2_1/m", "property": "electric field gradients and quadrupole couplings", "method": {"name": "r²SCAN+rVV10", "program": "dft", "known_error": "In our tests on 74 crystals, 83 quadrupole couplings of various elements lay typically 10% from the measured ones, and within 25% four times in five, though small ones can be far off."}, "notes": ["The gradients are for atoms at rest. Vzz is the tensor's principal value of largest size. A coupling is the size of eQVzz/h, for the isotope's tabulated quadrupole moment Q (Stone, IAEA, INDC(NDS)-0833, 2021). A site's number counts its element's sites in the structure's order."], "caution": "Some of these results are doubtful; see the notes after them.", "structure": {"cell": {"a": 8.609, "b": 4.013, "c": 9.383, "beta": 111.94}, "sites": [["Ba", "2e", 0.2217, 0.25, 0.2498], ["Zr", "2e", 0.6789, 0.25, 0.1404], ["Zn", "2e", 0.0908, 0.25, 0.6], ["As", "2e", 0.1081, 0.25, 0.8679], ["As", "2e", 0.5285, 0.25, 0.8329], ["As", "2e", 0.7636, 0.25, 0.4552]], "relaxed_in": "r²SCAN+rVV10", "starting_structure": "a calculated one from the Alexandria database"}, "values": {"sites": {"Ba": {"Vzz_1e21_V_per_m2": 2.84, "asymmetry": 0.88, "isotope": "137Ba", "quadrupole_coupling_size_MHz": 16.2, "highest_NQR_line_MHz": 9.08}, "Zr": {"Vzz_1e21_V_per_m2": -3.79, "asymmetry": 0.45, "isotope": "91Zr", "quadrupole_coupling_size_MHz": 16.1, "highest_NQR_line_MHz": 4.66}, "Zn": {"Vzz_1e21_V_per_m2": 1.96, "asymmetry": 0.5, "isotope": "67Zn", "quadrupole_coupling_size_MHz": 5.78, "highest_NQR_line_MHz": 1.66}, "As1": {"Vzz_1e21_V_per_m2": 9.5, "asymmetry": 0.22, "Vzz_axis": "at 19° to its shortest bond (to Zn)", "isotope": "75As", "quadrupole_coupling_size_MHz": 71.4, "highest_NQR_line_MHz": 36.0}, "As2": {"Vzz_1e21_V_per_m2": 7.06, "asymmetry": 0.92, "Vzz_axis": "at 27° to its shortest bond (to Zr)", "isotope": "75As", "quadrupole_coupling_size_MHz": 53.1, "highest_NQR_line_MHz": 30.1}, "As3": {"Vzz_1e21_V_per_m2": -13.9, "asymmetry": 0.53, "Vzz_axis": "at 62° to its shortest bond (to Zn)", "isotope": "75As", "quadrupole_coupling_size_MHz": 105, "highest_NQR_line_MHz": 54.7}}}, "ground_state": {"method": "r²SCAN+rVV10", "program": "dft", "energy_above_hull_meV_per_atom": 92, "magnetic_order": "none"}, "notes_on_the_results": {"notes": ["At As2, a coarser mesh of k-points changes the gradient by 6%.", "By Löwdin's projections, As1's p orbital along the axis of Vzz holds 1.30 electrons, and the two across it 1.34 each on average; As2's p orbital along the axis of Vzz holds 1.21 electrons, and the two across it 1.30 each on average; As3's p orbital along the axis of Vzz holds 1.44 electrons, and the two across it 1.32 each on average. These counts move charge from anions to cations, so they compare only between sites with like neighbours, and to about 0.03 electron. In our tests an imbalance of under 0.2 electron followed the gradient poorly.", "At Ba, Zr and Zn, a coarser mesh of k-points may change the gradient by up to a quarter, or by 0.04 × 10²¹ V/m² where it is small.", "Where the asymmetry is near 1, Vzz's sign and axis say little."]}, "run_times": {"this_property": ["r²SCAN+rVV10 single point with electric field gradients, 2 runs (12 atoms): 9 s (300 k-points) and 31 s (630 k-points) on 16 vCPUs (AMD EPYC).", "r²SCAN+rVV10 single point (12 atoms, 300 k-points): 22 s on 16 vCPUs (AMD EPYC).", "Together these used 17 vCPU-minutes."]}}